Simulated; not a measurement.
{"property": "core-level binding energies and their shifts (XPS)", "surface": "amorphous HfO₂ with 6.7 OH per nm²", "species": "Co(CO)3(NO) (tricarbonyl(nitrosyl)cobalt), adsorbed whole. 1 of its O is bonded to 1 Hf of the surface. It accepts 1 hydrogen bond.", "structure_from": "r²SCAN+rVV10 in our DFT code relaxed it, after a search with a learned potential. It's the lowest structure found in which the adsorbate stays whole, and its reactions, which may lead lower, weren't searched for. In that functional it lies at -0.69 eV from the clean slab and the free adsorbate.", "series": ["Core levels after adsorption of compounds of Co on amorphous HfO₂ with 6.7 OH per nm², changing the ligands", "Core levels after adsorption of Co(CO)3(NO) on hydroxylated amorphous oxides, changing the oxide"], "slab": "The slab was cut from a glass that the learned potential PET-MAD-S 1.6 quenched from the melt, and that r²SCAN+rVV10 relaxed to zero stress. Its lower part is held, and carries three split water molecules. That potential placed the water, and annealed the slab, and r²SCAN+rVV10 then chose among several forms. Here its cell has 67 O, 28 Hf, 14 H, Co, 3 C and N in all, on 1.19 nm², which makes 0.84 of the added species per nm². This is one patch of 1.2 nm² of one glass, whose sites differ from each other and from other patches'.", "definition": "A binding energy is the energy that takes one electron out of that atom's core shell, with the other electrons relaxed and the nuclei held, as in the main line of an X-ray photoelectron spectrum (XPS). It counts from the clean face's vacuum level, with the substrate's own lines held where they are on the clean face, as spectra are aligned in practice. A measured spectrum counts from the sample's Fermi level, and so lies several eV lower, so it's the distances between the lines here, the substrate's included, that compare with one. A shift is this line less the other, so that a positive one is a higher binding energy. Its initial-state part is the change in the depth of the shell's Kohn–Sham level without a hole, and its final-state part is the rest, which is negative where the hole is better screened. Satellites, multiplets and vibrations are left out.", "method": "Plane-wave PAW DFT in VASP 6.6.1, in r²SCAN, HSE06 and PBEsol, all on that one structure, with a cutoff of 450 eV, real-space projectors, Gaussian smearing of 0.05 eV, the Γ point, and the Coulomb kernel cut off across the vacuum. The PAW files are O, Hf_sv_GW, H, Co, C and N_GW. Each energy is the difference of two self-consistent total energies, with and without the hole (ΔSCF). The hole is spherical and has no spin, and the rest of the core is frozen. The runs have no spin. The electron leaves the slab. Our own classical correction turns the thin slab, with a hole in every cell, into a thick solid with one hole. It treats the hole as a charge in a layered dielectric (after Komsa and Pasquarello, Phys. Rev. Lett. 110, 095505, 2013), whose permittivity is the slab's own answer to a field in r²SCAN. With a hole the bands' fillings are held, with few or no empty bands, so VASP's warnings of too few bands and of their order are expected. The energy is minimised until a step gains under 3 meV, or for at most 16 steps (twice, if those still gain over 30), in PBEsol from the ground state's orbitals, and then in each other functional from the last one's. That aims at the state which grows out of the ground state, though where the hole pulls an empty level down, electrons can drift into it. Charges are Bader's, from critic2, and count the hole's own. They're only a rough guide to a shift, since a hole makes its atom's basin swell, and the border between two atoms of one element moves easily. So a species' gain of Bader electrons overstates what the hole draws from the slab, most of all where its atom is bonded to the surface. A bond here is a distance within about 0.4 Å of the sum of two covalent radii.", "scale": "The calculation gives only differences, so each functional is made to match one measured line of each element, which no shift depends on: Co 2p3/2 at 778.06 eV from the Fermi level in CoTe₂ (as given by Shelke et al., 2025), with HSE06 made to match r²SCAN on CoCp(CO)2 gas instead; O 1s at 539.9 eV in H2O gas (as given by Ozaki et al., 2016); N 1s at 405.52 eV in NH3 gas (as given by Jana and Herbert, 2023); C 1s at 290.84 eV in CH4 gas (as given by Wang and Chong, 2025); Hf 4f7/2 at 14.2 eV from the Fermi level in hafnium (as given by the X-Ray Data Booklet), with HSE06 made to match r²SCAN on HfCl4 gas instead. ", "known_errors": "Our lab check was on OH, water and small molecules on oxides, half of them on TiO₂. r²SCAN missed 14 measured shifts between two lines of one element in one sample by 0.30 eV on average, or 11% of their mean size (HSE06 by 0.31 eV and PBEsol by 0.29 eV), and by 1.1 at most, and had the right sign in 14 of the 14 of 0.2 eV or more. It missed 4 distances between lines of unlike elements by 0.34 eV on average, or 0.16% (HSE06 by 0.26 eV and PBEsol by 0.53 eV), and by 0.5 at most. That met our own marks. It had no case like this one, with such a species on this sort of substrate, so these values' errors may be larger. A transition metal's own line in a compound is less sure: r²SCAN missed 6 measured shifts of Ti, Cr, Fe and Co between gases by 0.45 eV on average, or 18% (HSE06 by 0.30 eV). The scale of Co and Hf is set in a metallic crystal, and carries over to other materials less well. On such scales r²SCAN's binding energies of gases were off from measurements by -0.1 to +0.1 eV for Sn, -1.2 to -0.3 eV for Ti, -1.1 to -0.3 eV for Cr, +0.3 to +0.4 eV for Fe and +0.2 to +0.9 eV for Co (at most 0.3%), and no other element was tested. A distance between such a line and another element's has that error too, and shifts between like compounds should be surer. On the molecules by which we chose the PAW files, r²SCAN's shifts differed on average from those of all-electron PySCF, whose whole core relaxes, by 0.04 eV for Co (5%; 2 molecules; 0.17 eV in the final-state part alone), 0.03 eV for O (2%; 8 molecules; 0.05 eV in the final-state part alone), 0.04 eV for N (1%; 8 molecules; 0.02 eV in the final-state part alone), 0.05 eV for C (1%; 10 molecules; 0.03 eV in the final-state part alone) and 0.04 eV for Hf (2%; 3 molecules; 0.25 eV in the final-state part alone). In tests on a few insulators and semiconductors, a line moved by 0.03 eV on average and 0.16 at most with the holes twice as far apart, at the same coverage (21 holes, in PBEsol); by 0.03 eV on average and 0.10 at most with a thicker slab (9 holes, in PBEsol); by 0.01 eV on average and 0.08 at most with a finer k-mesh (15 holes, in PBEsol); by 0.03 eV on average and 0.13 at most with a cutoff of 600 eV and exact projectors (9 holes, in r²SCAN). Between our thin slabs of one compound, the distance of the substrate's own lines from each other varies by up to about 0.4 eV (0.7 in SrTiO₃). No shift of a surface species from a free molecule was checked against measurements, and such a one also has the error of the face's vacuum level. The lines are for this coverage, and include the field of the species in the other cells. In three PBEsol tests outside metals, a quarter of the coverage moved a line by 0.14 to 0.37 eV, or 14 to 27% of the species' change to the vacuum level. A line also depends on its structure: bonds 0.02 Å shorter moved one molecule's Hf 4f by 0.22 eV.", "substrate": {"about": "Its own lines are of a hole on one atom near the clean slab's middle, which is only 6 Å under its outermost atoms, moved by their initial-state shifts to the mean of that element's atoms there.", "binding_energy_eV": {"Hf 4f7/2": {"r²SCAN": 20.53, "HSE06": 20.5, "PBEsol": 20.19}, "O 1s": {"r²SCAN": 534.35, "HSE06": 534.35, "PBEsol": 534.51}}, "standard_deviation_of_those_atoms'_levels_in_r²SCAN_eV": {"Hf": 0.2, "O": 0.3}, "electronic_permittivity_in_the_slab's_middle_in_r²SCAN": 4.4, "change_of_the_vacuum_level_from_the_clean_face's_in_r²SCAN_eV": -0.04}, "lines": [{"line": "Co 2p3/2", "atom": "Co1", "which_is": "Co in Co(CO)3(NO), bonded to N and 3 C", "atoms_like_it_with_itself": 1, "bond_lengths_ang": {"N": [1.65], "C": [1.77, 1.78, 1.78]}, "height_over_the_clean_face's_outermost_heavy_atom_ang": 0.3, "doubt": "Its energy was slow to settle, probably as electrons drifted into a level that the hole pulls down. So every functional's value may include some or all of that transfer, and a measured line may be split, or lie higher. ", "binding_energy_eV": {"r²SCAN": 786.76, "HSE06": 786.6, "PBEsol": 786.62}, "shifts": [{"from": "free Co(CO)3(NO)'s Co bonded to N and 3 C", "eV": {"r²SCAN": -1.01, "HSE06": -0.96, "PBEsol": -1.07}, "initial-state_part_in_r²SCAN_eV": 0.13, "final-state_part_in_r²SCAN_eV": -1.14}], "in_r²SCAN": {"bader_charge_without_and_with_the_hole_e": [0.65, 0.53], "species'_gain_of_bader_electrons_with_the_hole": 0.12, "correction_for_the_hole's_images_already_included_eV": 2.94}}, {"line": "O 1s", "atom": "O2", "which_is": "O in Co(CO)3(NO), bonded to C, and to Hf of the surface", "atoms_like_it_with_itself": 1, "bond_lengths_ang": {"C": [1.14], "surface Hf": [2.73]}, "height_over_the_clean_face's_outermost_heavy_atom_ang": -1.4, "doubt": "Its energy was slow to settle, probably as electrons drifted into a level that the hole pulls down. So every functional's value may include some or all of that transfer, and a measured line may be split, or lie higher. ", "binding_energy_eV": {"r²SCAN": 539.17, "HSE06": 539.24, "PBEsol": 539.08}, "shifts": [{"from": "the substrate's own line", "eV": {"r²SCAN": 4.82, "HSE06": 4.89, "PBEsol": 4.56}, "initial-state_part_in_r²SCAN_eV": 4.01, "final-state_part_in_r²SCAN_eV": 0.81}, {"from": "free Co(CO)3(NO)'s O bonded to C", "eV": {"r²SCAN": -0.91, "HSE06": -0.9, "PBEsol": -1.01}, "initial-state_part_in_r²SCAN_eV": 0.3, "final-state_part_in_r²SCAN_eV": -1.21}], "in_r²SCAN": {"bader_charge_without_and_with_the_hole_e": [-1.18, -0.71], "species'_gain_of_bader_electrons_with_the_hole": 0.1, "correction_for_the_hole's_images_already_included_eV": 2.86}}, {"line": "N 1s", "atom": "N3", "which_is": "N in Co(CO)3(NO), bonded to O and Co", "atoms_like_it_with_itself": 1, "bond_lengths_ang": {"O": [1.14], "Co": [1.65]}, "height_over_the_clean_face's_outermost_heavy_atom_ang": -0.1, "rerun": "So r²SCAN and HSE06 were run again from r²SCAN's own ground state, which stops sooner, with less of that transfer, and those are the values here. Where a transfer is real, the first value may be the better one. PBEsol's correction for the images takes the new dipole too. At first r²SCAN gave 407.04 eV.", "doubt": "Its energy was slow to settle, probably as electrons drifted into a level that the hole pulls down. So every functional's value may include some or all of that transfer, and a measured line may be split, or lie higher. ", "binding_energy_eV": {"r²SCAN": 407.51, "HSE06": 407.76, "PBEsol": 407.43}, "shifts": [{"from": "free Co(CO)3(NO)'s N bonded to O and Co", "eV": {"r²SCAN": -1.0, "HSE06": -0.92, "PBEsol": -1.14}, "initial-state_part_in_r²SCAN_eV": 0.14, "final-state_part_in_r²SCAN_eV": -1.14}], "in_r²SCAN": {"bader_charge_without_and_with_the_hole_e": [0.28, -0.23], "species'_gain_of_bader_electrons_with_the_hole": 0.16, "correction_for_the_hole's_images_already_included_eV": 2.92}}, {"line": "C 1s", "atom": "C4", "which_is": "C in Co(CO)3(NO), bonded to O and Co", "atoms_like_it_with_itself": 3, "bond_lengths_ang": {"O": [1.14], "Co": [1.78]}, "height_over_the_clean_face's_outermost_heavy_atom_ang": -0.8, "doubt": "Its energy was slow to settle, probably as electrons drifted into a level that the hole pulls down. So every functional's value may include some or all of that transfer, and a measured line may be split, or lie higher. ", "binding_energy_eV": {"r²SCAN": 292.67, "HSE06": 293.22, "PBEsol": 292.58}, "shifts": [{"from": "free Co(CO)3(NO)'s C bonded to O and Co", "eV": {"r²SCAN": -1.2, "HSE06": -1.06, "PBEsol": -1.26}, "initial-state_part_in_r²SCAN_eV": 0.3, "final-state_part_in_r²SCAN_eV": -1.5}], "in_r²SCAN": {"bader_charge_without_and_with_the_hole_e": [0.99, 0.42], "species'_gain_of_bader_electrons_with_the_hole": 0.27, "range_of_the_like_atoms'_initial-state_shifts_from_this_one_eV": [-0.16, 0.0], "correction_for_the_hole's_images_already_included_eV": 2.79}}, {"line": "O 1s", "atom": "O5", "which_is": "O in Co(CO)3(NO), bonded to N", "atoms_like_it_with_itself": 1, "bond_lengths_ang": {"N": [1.14]}, "height_over_the_clean_face's_outermost_heavy_atom_ang": -0.2, "rerun": "So r²SCAN and HSE06 were run again from r²SCAN's own ground state, which stops sooner, with less of that transfer, and those are the values here. Where a transfer is real, the first value may be the better one. PBEsol's correction for the images takes the new dipole too. At first r²SCAN gave 539.14 eV.", "doubt": "Its energy was slow to settle, probably as electrons drifted into a level that the hole pulls down. So every functional's value may include some or all of that transfer, and a measured line may be split, or lie higher. ", "binding_energy_eV": {"r²SCAN": 539.35, "HSE06": 539.13, "PBEsol": 539.37}, "shifts": [{"from": "the substrate's own line", "eV": {"r²SCAN": 5.0, "HSE06": 4.78, "PBEsol": 4.86}, "initial-state_part_in_r²SCAN_eV": 4.9, "final-state_part_in_r²SCAN_eV": 0.1}, {"from": "free Co(CO)3(NO)'s O bonded to N", "eV": {"r²SCAN": -0.9, "HSE06": -0.83, "PBEsol": -1.02}, "initial-state_part_in_r²SCAN_eV": 0.18, "final-state_part_in_r²SCAN_eV": -1.08}], "in_r²SCAN": {"bader_charge_without_and_with_the_hole_e": [-0.47, -0.38], "species'_gain_of_bader_electrons_with_the_hole": 0.11, "correction_for_the_hole's_images_already_included_eV": 2.94}}, {"line": "O 1s", "atom": "O6", "which_is": "O in Co(CO)3(NO), bonded to C", "atoms_like_it_with_itself": 2, "bond_lengths_ang": {"C": [1.14]}, "height_over_the_clean_face's_outermost_heavy_atom_ang": 2.1, "doubt": "Its energy was slow to settle, probably as electrons drifted into a level that the hole pulls down. So every functional's value may include some or all of that transfer, and a measured line may be split, or lie higher. ", "binding_energy_eV": {"r²SCAN": 539.29, "HSE06": 539.36, "PBEsol": 539.22}, "shifts": [{"from": "the substrate's own line", "eV": {"r²SCAN": 4.94, "HSE06": 5.01, "PBEsol": 4.71}, "initial-state_part_in_r²SCAN_eV": 3.83, "final-state_part_in_r²SCAN_eV": 1.11}, {"from": "free Co(CO)3(NO)'s O bonded to C", "eV": {"r²SCAN": -0.8, "HSE06": -0.77, "PBEsol": -0.87}, "initial-state_part_in_r²SCAN_eV": 0.12, "final-state_part_in_r²SCAN_eV": -0.92}], "in_r²SCAN": {"bader_charge_without_and_with_the_hole_e": [-1.13, -0.66], "species'_gain_of_bader_electrons_with_the_hole": 0.08, "range_of_the_like_atoms'_initial-state_shifts_from_this_one_eV": [0.0, 0.15], "correction_for_the_hole's_images_already_included_eV": 3.06}}, {"line": "Hf 4f7/2", "atom": "Hf7", "which_is": "surface Hf bonded to 6 O, and to O of the species", "atoms_like_it_with_itself": 1, "bond_lengths_ang": {"O": [1.96, 2.06, 2.07, 2.1, 2.2, 2.25], "species O": [2.73]}, "height_over_the_clean_face's_outermost_heavy_atom_ang": -3.3, "binding_energy_eV": {"r²SCAN": 20.83, "HSE06": 20.83, "PBEsol": 20.48}, "shifts": [{"from": "the substrate's own line", "eV": {"r²SCAN": 0.3, "HSE06": 0.33, "PBEsol": 0.29}, "initial-state_part_in_r²SCAN_eV": 0.21, "final-state_part_in_r²SCAN_eV": 0.09}], "in_r²SCAN": {"bader_charge_without_and_with_the_hole_e": [2.62, 2.76], "correction_for_the_hole's_images_already_included_eV": 2.45}}], "agreement_of_the_functionals": {"shifts_whose_sign_they_agree_on": 10, "shifts_whose_sign_they_disagree_on": 0, "their_mean_span": "0.18 eV, or 9% of the shifts' mean size"}, "clean_face's_top_atoms'_binding_energies_in_r²SCAN_eV": ["O bonded to H and 2 Hf, 2.6 Å deep: 535.39", "O bonded to H and 2 Hf, 1.3 Å deep: 536.52", "Hf bonded to 6 O, 3.3 Å deep: 20.79", "O bonded to H and Hf, 1.5 Å deep: 535.20", "Hf bonded to 7 O, 3.3 Å deep: 20.74", "O bonded to 3 Hf, 3.4 Å deep: 534.43", "O bonded to 4 Hf, 3.5 Å deep: 533.94", "O bonded to 4 Hf, 3.2 Å deep: 534.44"], "structure": {"about": "In Å, with z along the outward normal. The atoms with lines are numbered, and the rest of the species and the slab's nearest atoms follow.", "cell_ang": [[11.045, 0.0, 0.0], [-0.301, 10.819, 0.0], [0.0, 0.0, 25.0]], "atoms": ["Co1 0.00 0.00 0.00", "O2 -0.80 -2.20 -1.75", "N3 0.61 1.48 -0.40", "C4 -0.46 -1.29 -1.14", "O5 1.06 2.52 -0.54", "O6 1.84 -1.46 1.73", "Hf7 -1.71 -3.93 -3.65", "C -1.52 0.08 0.91", "O -2.51 0.11 1.47", "C 1.12 -0.90 1.05", "O -2.65 -4.44 -5.30", "O -0.78 -2.37 -4.61", "O 0.30 -4.38 -3.44", "O -3.11 -4.21 -2.11", "O -3.07 -2.20 -3.72", "H -4.13 1.08 0.31", "O -1.40 -6.14 -3.96", "H -3.21 -5.14 -1.83", "H -4.25 -1.27 -0.29", "H 3.37 -10.74 -1.18", "O 0.13 -8.07 -3.20", "O 2.46 -9.85 -3.00", "O -4.77 1.45 -0.31", "Hf 1.15 -3.02 -4.84", "Hf -1.96 -6.20 -6.06", "Hf -4.70 -2.75 -2.72", "Hf -2.16 -0.95 -5.21", "O 2.70 -6.28 -2.96", "O -6.69 2.38 -1.65", "Hf 0.82 -6.30 -4.06", "H -6.47 2.83 -0.83", "O -1.35 0.61 -4.00", "O -2.79 -2.26 -6.61", "O -5.21 -3.91 -4.28"]}, "run_times": ["the ground state of a slab in VASP, in PBEsol and then r²SCAN and then HSE06, with its answer to a field (114 atoms): 2,421 s on 16 vCPUs (AMD EPYC).", "a core hole of a slab in VASP, in PBEsol and then r²SCAN and then HSE06, 7 runs (114 atoms): 1,245 to 2,249 s each on 16 vCPUs (AMD EPYC, Intel Xeon).", "a core hole of a slab in VASP, in r²SCAN and then HSE06, 2 runs (114 atoms): 1,887 to 1,941 s each on 16 vCPUs (AMD EPYC, Intel Xeon)."]}